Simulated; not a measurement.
{"formula": "K2CuAuBr6", "space_group": "I4/mmm", "property": "band gap", "method": {"name": "HSE06, without phonons or spin–orbit coupling, but for the values that name the coupling", "program": "dft", "known_error": "In our one test on a compound with trivalent Cu, Ag or Au, the mixed-valent AgO, HSE06's gap was a few tenths of an eV narrower than the measured one, though it often overstates other metals' gaps between d levels."}, "notes": ["If this gap lies between the filled and the empty d levels of Au and Cu, HSE06 may overstate it, since in pyrite it sets such levels over 1 eV farther apart than GW does (Zhang and Jiang, 2021, Front. Chem. 9, 747972).", "HSE06's band edges were sought on its k-mesh, at points where the ground state's bands lie at or near their edges, and where its own levels pointed to a narrower gap. So a place that symmetry doesn't fix is usually taken from those bands, and is only rough.", "The change that spin–orbit coupling makes to the gap is from HSE06 made self-consistent with it.", "Coordinates of k are in the reciprocal axes of the conventional cell.", "The remaining notes are on the crystal's structure and ground state.", "r²SCAN binds monovalent Cu in halides too weakly against divalent Cu and the metal, by 0.3 to 0.5 eV for each Cu atom in our tests against measurement. So it makes the real CuCl, CuBr and CuI unstable, and halides with less Cu too stable."], "structure": {"cell": {"a": 7.371, "c": 10.888}, "sites": [["K", "4d", 0, 0.5, 0.25], ["Cu", "2a", 0, 0, 0], ["Au", "2b", 0, 0, 0.5], ["Br", "4e", 0, 0, 0.2135], ["Br", "8h", 0.2604, 0.2604, 0]], "relaxed_in": "r²SCAN+rVV10", "starting_structure": "a calculated one from the Open Quantum Materials Database"}, "values": {"band_gap_eV": 0.61, "gap_type": "indirect", "valence_top_at": "near k = (0.35, 0, 0)", "conduction_bottom_at": "near k = (0.49, 0, 0)", "least_direct_gap_eV": 0.69, "least_direct_gap_at": "near k = (0.44, 0, 0)", "band_gap_with_spin_orbit_eV": 0.64, "least_direct_gap_with_spin_orbit_eV": 0.72}, "ground_state": {"method": "r²SCAN+rVV10", "program": "dft", "energy_above_hull_meV_per_atom": 22, "band_gap_eV": 0.21, "band_gap_with_spin_orbit_eV": 0.23, "magnetic_order": "none"}, "notes_on_the_results": {"notes": ["At their nearest, the two edges' k-points lie 0.13 Å⁻¹ apart.", "The coupling changes the ground state's gap by at most a third, and on average narrows its direct gaps by under a third of the least one, so the bands are taken not to be inverted by it.", "In hindsight, the test on AgO probably shows no error of HSE06's."]}, "run_times": {"this_property": ["HSE06 single point with band energies, 6 runs (10 atoms): from 8 s (3×3×3 k-mesh, bands at 4 k-points) to 34 s (75 k-points, bands at 12 k-points) on 16 vCPUs, summing to 1.8 min.", "HSE06 single point, 2 runs (10 atoms): 7 s (3×3×3 k-mesh) and 24 s (75 k-points) on 16 vCPUs.", "HSE06+SOC single point with band energies, 3 runs (10 atoms, 75 k-points): from 2.9 min (bands at 12 k-points) to 3.7 min (bands at 3 k-points) on 32 vCPUs, summing to 9.7 min.", "Together these used 5.8 vCPU-hours."]}}